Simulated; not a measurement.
{"formula": "Ce3Ni6Si2", "space_group": "Im-3m", "property": "phonon spectrum", "method": {"name": "harmonic phonons by finite displacements in r²SCAN", "program": "Our DFT code for the forces and phonopy 4.13 for the interpolation, with our own scripts for the force constants and sums", "known_error": "In our tests of r²SCAN, 11 of 136 crystals with a measured structure had an imaginary mode, and in 7 crystals whose lowest mode was at 20i to 73i cm⁻¹, VASP's lay within 9 cm⁻¹ of it."}, "notes": ["The force constants are from frozen waves at 3 distinct wavevectors, on a superlattice that is at least 15 Å across. The softest waves were calculated again with more k-points.", "The electrons are smeared by 0.15 eV, which weakens any anomaly that comes from the Fermi surface.", "The zone's boundary is listed only where a wave doubles the cell.", "The k-points can move a metal's low modes far: in our tests a denser mesh raised one by half in one metal, and made a large imaginary one real in another.", "The spectrum is that of this magnetic state, and weak moments that the real metal lacks could hide an instability.", "The dispersion's lines are in the reciprocal axes of the conventional cell, and run from Γ up to the wave that doubles the primitive cell. A point with * is interpolated, which is least sure for the lowest branches, and can make a real mode imaginary.", "A negative frequency is an imaginary one.", "The remaining notes are on the crystal's structure and ground state.", "r²SCAN leaves the 4f electron of trivalent Ce at the Fermi level, which can make an insulator a metal. A partly filled 4f shell has several states in r²SCAN, and a calculation can end in one that is up to 0.1 eV per atom above the lowest.", "r²SCAN can give a metal moments that are too large, or that the real one lacks, and can choose the wrong order."], "caution": "Some of these results are doubtful; see the notes after them.", "values": {"has_imaginary_modes": true, "most_imaginary_frequency_cm-1": -21, "most_imaginary_at": "Γ", "highest_frequency_cm-1": 329, "optical_frequencies_at_gamma_cm-1": [-21, 77, 77, 79, 79, 79, 81, 81, 81, 96, 96, 96, 101, 101, 101, 108, 108, 108, 110, 127, 127, 127, 132, 132, 132, 138, 141, 141, 141, 147, 147, 147, 147, 147, 148, 177, 177, 182, 182, 182, 199, 199, 200, 200, 200, 206, 206, 206, 209, 209, 209, 223, 229, 229, 229, 319, 319, 319, 322, 322, 322, 327, 327], "frequencies_at_zone_boundary_cm-1": {"N": [48, 54, 62, 65, 67, 70, 74, 83, 86, 86, 90, 94, 95, 99, 99, 104, 108, 110, 112, 116, 119, 119, 130, 131, 132, 135, 135, 135, 136, 138, 139, 139, 143, 144, 145, 146, 150, 150, 153, 155, 158, 159, 182, 193, 193, 194, 195, 199, 201, 202, 206, 218, 221, 221, 229, 230, 231, 233, 318, 319, 321, 321, 322, 323, 325, 326], "H": [75, 75, 75, 82, 82, 82, 85, 88, 88, 88, 90, 90, 90, 90, 90, 120, 120, 121, 121, 121, 121, 121, 121, 130, 130, 130, 135, 135, 135, 135, 135, 143, 143, 143, 146, 146, 146, 148, 154, 154, 154, 160, 160, 160, 164, 164, 202, 202, 202, 220, 220, 220, 222, 225, 226, 234, 234, 234, 318, 318, 318, 318, 318, 329, 329, 329]}, "dispersion_cm-1": {"(ζ, 0, 0)": {"ζ = 0": [-21, 0, 0, 0, 77, 77, 79, 79, 79, 81, 81, 81, 96, 96, 96, 101, 101, 101, 108, 108, 108, 110, 127, 127, 127, 132, 132, 132, 138, 141, 141, 141, 147, 147, 147, 147, 147, 148, 177, 177, 182, 182, 182, 199, 199, 200, 200, 200, 206, 206, 206, 209, 209, 209, 223, 229, 229, 229, 319, 319, 319, 322, 322, 322, 327, 327], "ζ = 1/2*": [50, 50, 60, 68, 75, 76, 76, 77, 89, 89, 89, 91, 96, 99, 100, 102, 102, 103, 103, 114, 115, 115, 130, 130, 132, 132, 132, 133, 135, 139, 141, 141, 142, 144, 145, 145, 147, 148, 169, 170, 170, 170, 171, 173, 183, 183, 201, 202, 202, 211, 217, 217, 217, 220, 227, 229, 232, 232, 318, 319, 319, 319, 322, 325, 325, 328], "ζ = 1": [75, 75, 75, 82, 82, 82, 85, 88, 88, 88, 90, 90, 90, 90, 90, 120, 120, 121, 121, 121, 121, 121, 121, 130, 130, 130, 135, 135, 135, 135, 135, 143, 143, 143, 146, 146, 146, 148, 154, 154, 154, 160, 160, 160, 164, 164, 202, 202, 202, 220, 220, 220, 222, 225, 226, 234, 234, 234, 318, 318, 318, 318, 318, 329, 329, 329]}, "(ζ, ζ, 0)": {"ζ = 0": [-21, 0, 0, 0, 77, 77, 79, 79, 79, 81, 81, 81, 96, 96, 96, 101, 101, 101, 108, 108, 108, 110, 127, 127, 127, 132, 132, 132, 138, 141, 141, 141, 147, 147, 147, 147, 147, 148, 177, 177, 182, 182, 182, 199, 199, 200, 200, 200, 206, 206, 206, 209, 209, 209, 223, 229, 229, 229, 319, 319, 319, 322, 322, 322, 327, 327], "ζ = 1/4*": [30, 37, 37, 59, 69, 72, 75, 79, 83, 85, 88, 91, 96, 96, 98, 101, 105, 106, 109, 109, 109, 113, 124, 130, 132, 133, 133, 134, 137, 139, 139, 142, 143, 143, 146, 146, 147, 148, 169, 171, 172, 175, 181, 188, 194, 196, 199, 202, 202, 203, 206, 214, 217, 217, 226, 230, 230, 231, 318, 319, 319, 322, 322, 323, 325, 327], "ζ = 1/2": [48, 54, 62, 65, 67, 70, 74, 83, 86, 86, 90, 94, 95, 99, 99, 104, 108, 110, 112, 116, 119, 119, 130, 131, 132, 135, 135, 135, 136, 138, 139, 139, 143, 144, 145, 146, 150, 150, 153, 155, 158, 159, 182, 193, 193, 194, 195, 199, 201, 202, 206, 218, 221, 221, 229, 230, 231, 233, 318, 319, 321, 321, 322, 323, 325, 326]}, "(ζ, ζ, ζ)": {"ζ = 0": [-21, 0, 0, 0, 77, 77, 79, 79, 79, 81, 81, 81, 96, 96, 96, 101, 101, 101, 108, 108, 108, 110, 127, 127, 127, 132, 132, 132, 138, 141, 141, 141, 147, 147, 147, 147, 147, 148, 177, 177, 182, 182, 182, 199, 199, 200, 200, 200, 206, 206, 206, 209, 209, 209, 223, 229, 229, 229, 319, 319, 319, 322, 322, 322, 327, 327], "ζ = 1/2*": [62, 62, 62, 62, 62, 69, 69, 69, 92, 93, 93, 93, 95, 95, 95, 111, 111, 111, 120, 120, 120, 120, 120, 130, 130, 130, 135, 135, 135, 137, 137, 137, 143, 143, 143, 146, 146, 146, 170, 170, 170, 174, 174, 174, 174, 180, 203, 203, 207, 207, 207, 218, 218, 218, 227, 233, 233, 233, 321, 321, 321, 322, 322, 322, 322, 322], "ζ = 1": [75, 75, 75, 82, 82, 82, 85, 88, 88, 88, 90, 90, 90, 90, 90, 120, 120, 121, 121, 121, 121, 121, 121, 130, 130, 130, 135, 135, 135, 135, 135, 143, 143, 143, 146, 146, 146, 148, 154, 154, 154, 160, 160, 160, 164, 164, 202, 202, 202, 220, 220, 220, 222, 225, 226, 234, 234, 234, 318, 318, 318, 318, 318, 329, 329, 329]}}, "density_of_states": {"bin_width_cm-1": 20, "percent_of_modes": [0, 1, 3, 7, 12, 10, 15, 13, 6, 5, 9, 8, 0, 0, 0, 5, 7], "percent_imaginary": "<0.1"}, "mean_frequency_cm-1": null, "zero_point_energy_meV_per_atom": null, "vibrational_entropy_J_per_K_mol_atoms": null, "isochoric_heat_capacity_J_per_K_mol_atoms": null}, "structure": {"cell": {"a": 8.77}, "sites": [["Ce", "12e", 0.2821, 0, 0], ["Ni", "24h", 0, 0.3361, 0.3361], ["Si", "8c", 0.25, 0.25, 0.25]], "relaxed_in": "r²SCAN", "starting_structure": "a measured one from the Crystallography Open Database"}, "ground_state": {"method": "r²SCAN", "program": "our DFT code", "energy_above_hull_meV_per_atom": 26, "magnetic_order": "ferromagnetic"}, "notes_on_the_results": {"notes": ["There are imaginary modes at 1 of the 3 wavevectors that were calculated. The lowest calculated mode is 21i cm⁻¹ at Γ. It has 100% of its kinetic energy on Ni. Ni moves furthest. So in r²SCAN the crystal would distort at 0 K, but that functional can invent such a mode in a magnetic metal. In our test it gave a stable ferromagnet (hcp Co) a mode of about 250i cm⁻¹ in two codes, where PBEsol has a real one at 266 cm⁻¹.", "The sums over the modes don't count as values, since they need every mode to be real. With every imaginary mode taken as a real one of the same size, the sums over the zone give a mean frequency of 163 cm⁻¹, a zero-point energy of 30.2 meV per atom, and at 298 K an entropy of 34.5 and a heat capacity of 23.5 J/(K·mol of atoms). The lowest gap in the spectrum runs from 234 to 318 cm⁻¹.", "The forces are those of its calculated ferromagnetic order at 0 K."]}, "run_times": {"this_property": ["Our DFT code, r²SCAN single point, 21 runs (spin-polarised): from 2.6 min (22 atoms, 864 k-points) to 1.7 h (44 atoms, 128 k-points) on 16 vCPUs, summing to 19 h.", "Our DFT code, r²SCAN single point, 6 runs (22 atoms, 864 k-points, spin-polarised): 26 to 62 min each on 32 vCPUs (Intel Xeon), summing to 4.3 h.", "phonopy, phonon spectrum and thermal properties from given force constants (22 atoms): 3 s on 4 vCPUs (Intel Xeon).", "phonopy, phonon density of states from given force constants (22 atoms): 3 s on 4 vCPUs (Intel Xeon).", "phonopy, phonon dispersion from given force constants (22 atoms): 2 s on 4 vCPUs (Intel Xeon).", "Together these used 437 vCPU-hours."]}}